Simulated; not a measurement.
{"step": "Al(Me-amd)(C2H5)2* → Al(Me-amd)(C2H5)* + C2H5*", "abbreviations": {"Me-amd": "N,N'-dimethylacetamidinate, C4H9N2"}, "face": "NiAl(110)", "about": "Part of a network of reactions for the thermal atomic layer deposition of NiAl on itself. The slab was cut from the crystal at rev-vdW-DF2's lattice (a = 2.881 Å), and is 6.2 Å thick, with its lowest 50% of atoms held and Al and Ni outermost. In rev-vdW-DF2 it had the lowest surface energy of 8 endings of 5 low-index faces that aren't polar, each in its smallest cell, at chemical potentials midway between those of the film's equilibria with its two neighbouring solids. In rev-vdW-DF2's tests of this slab with Cl, CO and an adatom, a finer k-mesh than the energies' moved an energy of adsorption by up to 0.02 eV (1.2%), a wider cell (where the site was the same) by 0.01 eV (1.1%), and more held layers by 0.04 eV (2.9%), where the percentages are of those energies' mean size.", "method": "Plane-wave PAW DFT in our DFT code. rev-vdW-DF2 made the structures and vibrations, from starts that learned potentials proposed, and r²SCAN+rVV10, optB88-vdW and RPBE are single points on those structures. optB88-vdW is close kin to rev-vdW-DF2, so their agreement shows little, and RPBE has no dispersion, so it binds large fragments too weakly. A star marks what is adsorbed. Each fragment is alone in its cell on a clean face, where a film that grows is crowded and rough. Energies are electronic, with no zero-point energy unless they say so. The slab is Al56Ni56, with its lowest 56 atoms held, in a cell of 1.64 nm² by 25 Å, with a dipole correction. Its k-mesh is 2×2 shifted for structures and 3×3 for energies, which are extrapolated from a Gaussian smearing of 0.2 eV. Each energy had a search for lower electronic states. rev-vdW-DF2's also tested for a magnet, and the other methods have spin only where it found one. Wavenumbers are with the slab held still, so by the reduced mass the stretch of a bond to one of its atoms is too low, by up to about half where that atom is much the lighter. Reactants and products are each at their lowest found, and apart, from runs that aren't among those timed here. Free molecules and solids were relaxed in rev-vdW-DF2 too, in cells and meshes of their own, and each method has one cutoff for them and the slab. Atoms count as bonded within 1.22 times the sum of their covalent radii plus 0.1 Å, and hollows of different stacking aren't told apart.", "search": "The learned potential PET-MAD began 18 scans and 40 guesses with the bonds half made, and refined the lowest, which it also tried at 24 other places. Another learned potential climbed from 32 copies of the lowest tops. DFT tried 3 of the lowest paths, and a lower one may exist. Moves between sites and conformers are taken to be faster than the step. One calculator jumped between all these structures, which is the likely cause of any warning on its trajectory's energy.", "known_errors": ["Against 15 barriers of small molecules on Ru, Rh, Ir and NiAl, derived from measurements (three are those of functionals that match molecular beams, one of them RPBE), the mean absolute error was 0.41 eV (46% of the mean size) in rev-vdW-DF2, 0.50 (55%) in r²SCAN+rVV10, 0.35 (39%) in optB88-vdW and 0.16 (18%) in RPBE. On average rev-vdW-DF2 put the 7 from the gas 0.56 eV (77%) too low, the 5 splittings on the surface 0.29 eV (31%) too low and the 3 recombinations 0.28 eV (22%) too high. In rev-vdW-DF2, 29 differences between them of over 0.2 eV (0.87 on average) were 58% off, and 86% had the right sign. So rev-vdW-DF2 missed our pass mark (0.2 eV and 25%, with differences under 50% off and 85% right in sign). RPBE met it. Trends between faces are barely tested. No measured case had a halogen, a precursor or a large ligand, or was on Mo or a silicide.", "In all 26 whole reactions that were checked against tabulated enthalpies (of metal halides, carbonyls and RuO₄), all four methods put the way from the gaseous precursor to the film too far uphill, by a mean 1.6 to 1.9 eV a molecule (47% to 57% of the mean size). Their spread doesn't show this error, and how it's shared among the steps is unknown.", "A random 162 steps were searched again on PET-MAD alone, about three times as hard and from another seed. In rev-vdW-DF2 its top was over 0.1 eV lower (about 14% of a typical barrier) in 24, and that much higher in 11. Only 10 of the lower ones were converged saddles that lead to the products, and those were at most 0.5 eV lower.", "As a test of the program alone, VASP made r²SCAN+rVV10 single points on the same structures for 1099 steps of smaller fragments without spin. Its barriers differed from our DFT code's by a mean 0.004 eV (0.6% of their mean size), and by at most 0.03."], "outcome": "The top is a saddle that was converged on DFT's forces, with a negative curvature along its mode. DFT relaxations from its two sides gave the structures before and after it. Those could stop at 0.05 eV/Å, so either may be a shelf and no true minimum.", "top_above_the_reactants_eV": {"rev-vdW-DF2": 0.23, "r²SCAN+rVV10": 0.21, "optB88-vdW": 0.26, "RPBE": 0.29, "range": "0.08 eV, 32% of their mean size (0.05 eV without RPBE)"}, "top_above_the_free_molecule_eV": {"rev-vdW-DF2": -1.24, "r²SCAN+rVV10": -1.43, "optB88-vdW": -1.31, "RPBE": 0.8, "range": "2.23 eV, 187% of their mean size (0.19 eV without RPBE)", "signs": "differ, but only by RPBE's"}, "reaction_energy_eV": {"rev-vdW-DF2": 0.01, "r²SCAN+rVV10": 0.04, "optB88-vdW": 0.01, "RPBE": -0.26, "range": "0.30 eV, of values near zero (0.03 eV without RPBE)", "signs": "differ, but only by RPBE's"}, "rates": {"about": "By transition-state theory, at kT/h over the highest in free energy of the top and the two sides, with no tunnelling, diffusion or count of equivalent paths. Where two fragments meet, a constant is per site, and is to be multiplied by both coverages. The adsorbate's atoms vibrate harmonically on a rigid slab, with imaginary modes and those under 50 cm⁻¹ raised to that, which understates the entropy of what is loosely bound.", "°C": [200, 300, 400], "forward": {"rev-vdW-DF2_zero_point_change_to_the_top_eV": -0.04, "rev-vdW-DF2_prefactor_over_the_top_at_300_°C_per_s": "1.4e+13", "log10_rate_constant_per_s": {"rev-vdW-DF2": [11.0, 11.5, 11.7], "r²SCAN+rVV10": [11.2, 11.6, 11.9], "optB88-vdW": [10.8, 11.2, 11.6], "RPBE": [10.4, 10.9, 11.3], "range": [0.8, 0.7, 0.6], "range_without_RPBE": [0.4, 0.4, 0.3]}}, "backward": {"rev-vdW-DF2_zero_point_change_to_the_top_eV": 0.02, "rev-vdW-DF2_prefactor_over_the_top_at_300_°C_per_s": "1.6e+11", "log10_rate_constant_per_s": {"rev-vdW-DF2": [8.7, 9.1, 9.4], "r²SCAN+rVV10": [9.2, 9.6, 9.8], "optB88-vdW": [8.4, 8.8, 9.2], "RPBE": [5.1, 6.2, 6.9], "range": [4.1, 3.4, 2.9], "range_without_RPBE": [0.8, 0.8, 0.6]}}, "from_the_gas": {"about": "Of an ideal gas that is trapped at every collision, and then either leaves or takes this step, on 15 sites a nm².", "collisions_per_site_and_s_at_10_Pa": [6200.0, 5600.0, 5200.0], "log10_chance_per_collision": {"rev-vdW-DF2": [0.0, 0.0, 0.0], "r²SCAN+rVV10": [0.0, 0.0, 0.0], "optB88-vdW": [0.0, 0.0, 0.0], "RPBE": [-17.1, -15.4, -14.3], "range": [17.1, 15.4, 14.3], "range_without_RPBE": [0.0, 0.0, 0.0]}}}, "in_rev-vdW-DF2": {"apart": {"Al(Me-amd)(C2H5)2*": "Al to 2 Al and 2 Ni; N to 1 Al (×2)", "Al(Me-amd)(C2H5)*": "Al to 1 Al and 1 Ni; N to 1 Al", "C2H5*": "C to 1 Al"}, "along_the_path": {"before": {"eV_against_the_top_on_the_structures_mesh": -0.02, "parting_Al1–C9_Å": 2.19, "bonded": "Al to 2 Al and 2 Ni; C to 1 Al; N to 1 Al"}, "top": {"eV_against_the_top_on_the_structures_mesh": 0.0, "parting_Al1–C9_Å": 2.48, "bonded": "Al to 2 Al and 2 Ni; C to 1 Al; N to 1 Al"}, "after": {"eV_against_the_top_on_the_structures_mesh": -0.05, "parting_Al1–C9_Å": 2.98, "bonded": "Al to 2 Al and 1 Ni; C to 1 Al; N to 1 Al"}}, "at_the_top": {"bonds_to_the_slab_Å": {"Al1–Ni(s)": [2.45, 2.93], "Al1–Al(s)": [2.77, 2.9], "C9–Al(s)": [2.15], "N26–Al(s)": [2.05]}, "own_bonds_Å": {"Al1–C2": 2.0, "C2–C5": 1.53, "Al1–C9": 2.48, "C9–C12": 1.53, "Al1–N20": 1.97, "C16–N20": 1.46, "N20–C21": 1.32, "C21–C22": 1.5, "Al1–N26": 2.36, "C21–N26": 1.36, "N26–C27": 1.47}, "bader_charge_e": -0.31, "bader_charges_e": {"Al1": 2.08, "C2": -0.6, "C5": 0.03, "C9": -0.71, "C12": 0.02, "C16": 0.33, "N20": -1.35, "C21": 0.98, "C22": 0.0, "N26": -1.39, "C27": 0.31}, "work_function_eV": {"clean": 4.87, "with_it": 3.99}, "d_band_centre_of_the_bonded_atoms_when_clean_eV": -1.54, "largest_move_of_a_slab_atom_Å": 0.31, "wavenumbers_cm-1": "74i 45 57 62 68 76 92 101 109 124 144 155 169 188 192 203 214 229 237 253 267 272 298 332 343 356 406 521 525 550 561 614 618 803 874 900 929 938 942 984 997 1000 1027 1082 1087 1109 1136 1150 1157 1162 1193 1214 1332 1351 1355 1358 1383 1392 1393 1404 1406 1415 1420 1427 1432 1434 1439 1442 1444 1450 1534 2879 2898 2899 2901 2903 2904 2921 2947 2950 2957 2967 2967 2970 2978 2978 2979 3006 3030 3059", "structure_Å": "Al1 0.00 0.00 2.11; C2 -0.93 -0.83 3.67; H3 -0.10 -1.02 4.38; H4 -1.58 -0.09 4.16; C5 -1.71 -2.12 3.43; H6 -2.57 -1.96 2.77; H7 -1.09 -2.90 2.95; H8 -2.10 -2.56 4.37; C9 -1.02 2.24 2.42; H10 -0.69 3.29 2.33; H11 -0.36 1.85 3.22; C12 -2.46 2.20 2.93; H13 -3.12 2.83 2.31; H14 -2.90 1.19 2.90; H15 -2.53 2.56 3.98; C16 2.31 1.87 3.28; H17 3.30 2.06 2.85; H18 1.66 2.70 2.97; H19 2.37 1.88 4.38; N20 1.74 0.62 2.79; C21 2.38 -0.53 2.93; C22 3.63 -0.72 3.72; H23 4.30 -1.43 3.21; H24 4.16 0.23 3.86; H25 3.39 -1.13 4.72; N26 1.76 -1.57 2.29; C27 1.91 -2.89 2.90; H28 1.55 -2.88 3.94; H29 2.96 -3.24 2.88; H30 1.32 -3.62 2.32; Al(s) -0.85 1.92 0.30; Al(s) 1.61 -1.52 0.24; Ni(s) 1.52 1.00 -0.19; Ni(s) -0.72 -0.58 -0.16"}}, "notes": ["Whatever has over nine atoms other than H is in a wider cell than the rest. Each energy is taken against its own cell's clean slab.", "In RPBE the reactant lies above the free molecule at this structure, so that method's rates here mean little.", "No barrier was sought between the gas and its adsorbed state."], "run_times": ["a search for a fragment's poses with the learned potential PET-MAD (142 atoms): 1,498 s on 16 vCPUs (AMD EPYC).", "a search for a step's saddles with the learned potential PET-MAD (142 atoms): 2,908 s on 16 vCPUs (Intel Xeon).", "rev-vdW-DF2 search for a saddle and its ends in our DFT code, with the learned potential PET-MAD choosing the steps (142 atoms): 4,099 s on 16 vCPUs (Intel Xeon).", "rev-vdW-DF2 relaxation of a slab in our DFT code (112 atoms): 39 s on 16 vCPUs (AMD EPYC).", "rev-vdW-DF2 single point on a slab in our DFT code, with a search for lower electronic states, 3 runs (112 to 142 atoms): 30 to 395 s each on 16 vCPUs (AMD EPYC).", "r²SCAN+rVV10 single point on a slab in our DFT code, with a search for lower electronic states, 2 runs (112 to 142 atoms): 181 to 338 s each on 16 vCPUs (AMD EPYC).", "optB88-vdW single point on a slab in our DFT code, with a search for lower electronic states, 2 runs (112 to 142 atoms): 49 to 93 s each on 16 vCPUs (AMD EPYC, Intel Xeon).", "RPBE single point on a slab in our DFT code, with a search for lower electronic states, 2 runs (112 to 142 atoms): 39 to 96 s each on 16 vCPUs (AMD EPYC).", "searches for saddles and their ends with a learned potential, and not DFT (142 atoms): 26 s on one shared H100.", "rev-vdW-DF2 force constants of an adsorbate by finite differences in our DFT code, 5 runs (142 atoms): 1,121 to 2,808 s each on 16 vCPUs (AMD EPYC, Intel Xeon)."]}